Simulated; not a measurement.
{"title": "Later ligand exchange, on hydroxylated rutile SnO₂(110), with 4.7 terminal OH and 4.7 bridging OH per nm²: first SnBr₄ binds at O–H and loses Br as HBr; and in this step the grafted group loses Br as HBr to another O–H", "sort": "later ligand exchange", "process": "Steps of this sort occur in a precursor's half-cycle of atomic layer deposition. These molecules and this surface are one of many combinations that were calculated for comparison, and need not be a working process.", "equation": "O–H* + O–SnBr₃* → (O)₂SnBr₂* + HBr", "notation": "A star marks what is bound to the surface. The atoms before a grafted atom count the surface's hydrogens that its ligands have taken, and it may be bonded to more.", "surface": "hydroxylated rutile SnO₂(110), with 4.7 terminal OH and 4.7 bridging OH per nm², carrying the product of O–H* + SnBr₄ → O–SnBr₃* + HBr. Its Sn atom is bonded to one O and one OH of the face's own", "molecules": ["SnBr₄, tin tetrabromide", "HBr, hydrogen bromide"], "series": [{"series": "on several surfaces: first SnBr₄ binds at X–H and loses Br as HBr; and in this step the grafted group loses Br as HBr to another X–H", "what_changes": "the surface", "here": "hydroxylated rutile SnO₂(110), with 4.7 terminal OH and 4.7 bridging OH per nm²"}, {"series": "on hydroxylated rutile SnO₂(110), with 4.7 terminal OH and 4.7 bridging OH per nm²: first SnL₄ binds at O–H and loses L as HL; and in this step the grafted group loses L as HL to another O–H", "what_changes": "the ligand L", "here": "Br"}, {"series": "on hydroxylated rutile SnO₂(110), with 4.7 terminal OH and 4.7 bridging OH per nm²: SnBr₄ loses one Br after another, the first as it arrives from the gas", "what_changes": "the number of ligands already lost", "here": 1}], "method": {"slab": "The slab was cut from the bulk crystal, with 4 trilayers, of which the lowest 2 are held. Water was split on it, at places that were sought with the learned potential PET-MAD and ranked in r²SCAN+rVV10. Its back has the same ending, which is held too. The cell has r²SCAN+rVV10's own lattice constants. Binding on this face changes with the number of layers. On the bare slab, split water is bound about 0.1 eV (6%) more weakly than with five or six. For this record DFT relaxed all but the 90 held atoms of the slab's 183 (Sn₄₉H₂₃O₁₀₈Br₃), in a periodic cell of 11.71 by 11.71 Å at 70° (1.29 nm²) that is 30 Å high.", "dft": "Plane-wave PAW DFT in our DFT code, with a cutoff of 540 eV (around which the plane waves fade out), the Γ point alone, Gaussian smearing of 0.01 eV and a dipole correction. Each gas is one molecule in a box, at the same cutoff. Structures were converged on r²SCAN+rVV10's own forces, to 0.03 eV/Å unless a doubt says otherwise, by our optimiser, in which a learned potential only chooses the next point. Each energy is then a single point with a search for lower electronic states, magnetic ones included. The values in HSE06-D3(BJ), rev-vdW-DF2, RPBE and ωB97M-V are such single points on r²SCAN+rVV10's structures, and not those methods' own minima or saddles. RPBE has no dispersion term, so can put a state that dispersion binds, as it does a large adsorbed molecule, far too high.", "search": "Paths were searched with the potential PET-MAD (PET-MAD-S 1.6, learned from r²SCAN without spin), with D3(BJ) added. From 27 choices of reacting atoms it relaxed 218 poses with the bonds half made, tried to climb from 32 of them to saddles, and drove the bonds from 20 other starts, and found 11 paths, repeats included. The choices were of these sorts: at an OH bonded to two Sn, with that group's own hydrogen; at an OH bonded to one Sn, with that group's own hydrogen; at an OH bonded to two Sn, with the proton of a neighbour, an OH bonded to one Sn; at an OH bonded to two Sn, with the proton of a neighbour, an OH bonded to two Sn; at an O atom bonded to three Sn, with the proton of a neighbour, an OH bonded to one Sn. A second learned potential made 168 further searches for saddles. The path that is given began as the second potential's proposal. 5 of the lowest paths were then tried in DFT. The record gives one that runs downhill from the gas if there is one, and otherwise the lowest, preferring those without side reactions. Each saddle has a negative curvature in DFT, and was followed down on both sides. A lower path, or another reaction altogether, may exist.", "zero_point_terms": "They are harmonic, from the vibrations of 10 atoms at and around the reacting bonds, with all the others held. Each is for r²SCAN+rVV10's own states, and needn't suit a method whose value is between others."}, "known_errors": ["This sort of step missed our check against measurements. Against 4 measured apparent activation energies, of silanes with silica's OH and of water with Al–CH₃, with zero-point terms added, r²SCAN+rVV10 was off by 0.27 eV on average (31% of their mean size), and too low in 2. On the same structures the error was 0.26 eV (30%) in HSE06-D3(BJ), 0.28 eV (33%) in rev-vdW-DF2, 0.48 eV (56%) in RPBE. Of 5 differences over 0.3 eV between those cases, r²SCAN+rVV10 had the right sign in 3, and was off by 0.45 eV (55%) on average. One reference was measured in supercritical CO₂, and one is our slope through two measured rates. No barrier of a metal precursor, or on a nitride, was checked. As a rough test of energies, one molecule's ligand exchanges in r²SCAN+rVV10 released this share of a whole cycle's measured heat, which includes the film's condensation: 72% for Al₂O₃.", "In 97 random steps of this kind, searched with one potential, a second search with twice the tries found a path more than 0.1 eV lower, or one with no barrier, in 16, where barriers averaged 0.9 eV. Three slower ones hadn't ended, and neither search can find a mechanism that wasn't among its routes.", "On our structures, mostly of non-metals, VASP's single points repeated 133 of r²SCAN+rVV10's barriers to 0.008 eV on average (1% of their mean size), and 159 reaction energies to 0.012 eV (1%). A finer k-mesh moved such values by under 0.01 eV on average (under 1%), and by 0.17 eV at most.", "Energies are electronic ones, extrapolated to no smearing, with no zero-point, thermal or entropy terms and no spin–orbit coupling. They hold for this slab and coverage, and the slab's size wasn't varied for this case."], "reacting_bonds": {"site_and_mechanism": "at an OH bonded to one Sn, with that group's own hydrogen", "bonds_to_form": ["H179–Br183", "Sn180–O170"], "bonds_to_break": ["O170–H179"], "bonds_free_to_break_or_stay": ["Sn180–Br183"]}, "outcome": "One saddle was found on the path. The path's largest rise is from the surface before the step to the products apart.", "values": [{"quantity": "barrier", "definition": "The energy of the saddle less that of the surface before the step. The path itself starts 0.37 eV above the latter, and no barrier between those two was calculated.", "eV": {"r²SCAN+rVV10": 1.15, "HSE06-D3(BJ)": 1.17, "rev-vdW-DF2": 1.03, "RPBE": 1.1, "ωB97M-V": 1.14}, "agreement": "The slab's 4 methods with dispersion span 0.14 eV, or 12% of r²SCAN+rVV10's value.", "zero_point_term_to_add_eV": {"r²SCAN+rVV10": -0.12}}, {"quantity": "reverse barrier", "definition": "The energy of the saddle less that of the path's end.", "eV": {"r²SCAN+rVV10": 0.02, "HSE06-D3(BJ)": 0.02, "rev-vdW-DF2": 0.03, "RPBE": 0.03, "ωB97M-V": 0.02}, "agreement": "The slab's 4 methods with dispersion span 0.01 eV.", "zero_point_term_to_add_eV": {"r²SCAN+rVV10": -0.01}}, {"quantity": "largest rise", "definition": "Each method's own largest rise from one state to a later one, between the reactants and the products, among the states that it calculated. In r²SCAN+rVV10 it's from the surface before the step to the products apart.", "eV": {"r²SCAN+rVV10": 1.42, "HSE06-D3(BJ)": 1.48, "rev-vdW-DF2": 1.24, "RPBE": 1.1, "ωB97M-V": 1.41}, "agreement": "The slab's 4 methods with dispersion span 0.24 eV, or 17% of r²SCAN+rVV10's value.", "zero_point_term_to_add_eV": {"r²SCAN+rVV10": -0.14}}, {"quantity": "reaction energy", "definition": "The energy of the products apart less that of the surface before the step. It's negative where the step releases energy. The surface after was relaxed from this path's end, and may not be in its lowest form.", "eV": {"r²SCAN+rVV10": 1.42, "HSE06-D3(BJ)": 1.48, "rev-vdW-DF2": 1.24, "RPBE": 0.89, "ωB97M-V": 1.41}, "agreement": "The slab's 4 methods with dispersion agree on the sign, and span 0.24 eV, or 17% of r²SCAN+rVV10's value. RPBE, without dispersion, has the same sign as r²SCAN+rVV10.", "zero_point_term_to_add_eV": {"r²SCAN+rVV10": -0.14}}, {"quantity": "reaction energy before anything leaves", "definition": "The energy of the path's end less that of the surface before the step.", "eV": {"r²SCAN+rVV10": 1.13, "HSE06-D3(BJ)": 1.15, "rev-vdW-DF2": 0.99, "RPBE": 1.07, "ωB97M-V": 1.12}, "agreement": "The slab's 4 methods with dispersion agree on the sign, and span 0.16 eV, or 14% of r²SCAN+rVV10's value. RPBE, without dispersion, has the same sign as r²SCAN+rVV10.", "zero_point_term_to_add_eV": {"r²SCAN+rVV10": -0.11}}, {"quantity": "desorption energy of what leaves", "definition": "The energy of the products apart less that of the path's end. It includes the surface's relaxation afterwards, and no barrier to it was searched for.", "eV": {"r²SCAN+rVV10": 0.29, "HSE06-D3(BJ)": 0.34, "rev-vdW-DF2": 0.25, "RPBE": -0.18, "ωB97M-V": 0.29}, "agreement": "The slab's 4 methods with dispersion agree on the sign, and span 0.09 eV, or 31% of r²SCAN+rVV10's value. RPBE, without dispersion, has the opposite sign to r²SCAN+rVV10.", "zero_point_term_to_add_eV": {"r²SCAN+rVV10": -0.03}}], "rate_constants": {"about": "log₁₀ of rates in s⁻¹ over one saddle at one site, by harmonic transition-state theory. Each takes its method's energies, and r²SCAN+rVV10's quantum vibrations of the atoms that the zero-point terms cover, with those under 50 cm⁻¹ raised to that. The spread is that of the methods with dispersion. It isn't the whole error, since tunnelling, other paths, anharmonic motion and the other atoms' entropy are left out. None is given where a barrier is too low for the theory, or from a molecule that the method binds by under 3kT. They haven't been checked against measurements, and aren't rates of growth or etching.", "tables": [{"of": "From the surface before the step over the saddle. The products lie above this saddle, so the whole step can be far slower.", "rates": [{"celsius": 100, "log10_per_second": {"r²SCAN+rVV10": -0.6, "HSE06-D3(BJ)": -0.8, "rev-vdW-DF2": 1.1, "RPBE": 0.1, "ωB97M-V": -0.5}, "spread_in_decades": 1.9}, {"celsius": 200, "log10_per_second": {"r²SCAN+rVV10": 2.4, "HSE06-D3(BJ)": 2.2, "rev-vdW-DF2": 3.7, "RPBE": 2.9, "ωB97M-V": 2.5}, "spread_in_decades": 1.5}, {"celsius": 300, "log10_per_second": {"r²SCAN+rVV10": 4.4, "HSE06-D3(BJ)": 4.2, "rev-vdW-DF2": 5.5, "RPBE": 4.8, "ωB97M-V": 4.5}, "spread_in_decades": 1.3}, {"celsius": 400, "log10_per_second": {"r²SCAN+rVV10": 5.8, "HSE06-D3(BJ)": 5.7, "rev-vdW-DF2": 6.7, "RPBE": 6.1, "ωB97M-V": 5.9}, "spread_in_decades": 1.0}]}]}, "notes": ["A separate search over sites and conformers found no product of this equation alone that lies more than 0.05 eV below this path's."], "states": {"about": "All of these are r²SCAN+rVV10's, unless a key names another method. An atom's number is its place in the cell, and a bonded neighbour is any atom within about 1.3 times the sum of the covalent radii, which at a saddle can be a mere contact. Energies count from the surface before the step, with any arriving gas far away. An imaginary wavenumber is from DFT's curvature along a direction that the optimiser's model gave, so its size is a lower limit. Stiff vibrations are the harmonic ones above 1300 cm⁻¹, of the atoms around the reacting bonds alone. A slab's gap and edges are those of the whole thin slab at its k-points, surface states and underside included, so they aren't the material's own. Where a molecule has no bound empty level, its LUMO is a state of its box. The dipole is the whole cell's, and is positive where its positive end is on top.", "in_order": [{"state": "the surface before the step", "is": "a minimum", "energy_eV": 0.0, "lengths_Å": {"H179–Br183": 3.06, "Sn180–O170": 4.81, "O170–H179": 0.97, "Sn180–Br183": 2.53}, "stiff_vibrations_per_cm": [3701, 3715], "bonded_neighbours_Å": {"O170": "H179 0.97, Sn140 2.02", "H179": "O170 0.97", "Sn180": "O173 1.96, O171 2.27, Br182 2.48, Br181 2.52, Br183 2.53", "Br183": "Sn180 2.53"}, "bader_charges_e": {"O170": -1.24, "H179": 0.59, "Sn180": 2.06, "Br183": -0.52}, "gap_eV": {"r²SCAN+rVV10": 1.46, "HSE06-D3(BJ)": 2.19}, "band_edges_from_the_vacuum_eV": {"r²SCAN+rVV10": {"highest_filled": -7.4, "lowest_empty": -5.94}, "HSE06-D3(BJ)": {"highest_filled": -7.94, "lowest_empty": -5.75}}, "dipole_e_Å": -0.53}, {"state": "the path's start", "is": "a minimum", "energy_eV": 0.37, "lengths_Å": {"H179–Br183": 2.67, "Sn180–O170": 2.35, "O170–H179": 0.97, "Sn180–Br183": 2.52}, "other_bonds_since_the_reactants": "O171–Sn180 parted"}, {"state": "the saddle", "is": "a saddle", "energy_eV": 1.15, "lengths_Å": {"H179–Br183": 1.43, "Sn180–O170": 1.96, "O170–H179": 2.44, "Sn180–Br183": 4.2}, "angles_deg": {"O170–H179–Br183": 132, "Sn180–Br183–H179": 40, "H179–O170–Sn180": 94, "Br183–Sn180–O170": 57}, "imaginary_wavenumber_per_cm": 175, "stiff_vibrations_per_cm": [2540, 3697], "bonded_neighbours_Å": {"O170": "Sn180 1.96, Sn140 2.02", "H179": "Br183 1.43", "Sn180": "O173 1.95, O170 1.96, Br182 2.45, Br181 2.46", "Br183": "H179 1.43"}, "bader_charges_e": {"O170": -1.26, "H179": 0.17, "Sn180": 2.11, "Br183": -0.16}, "gap_eV": {"r²SCAN+rVV10": 2.16, "HSE06-D3(BJ)": 2.95}, "dipole_e_Å": -0.26, "other_bonds_since_the_reactants": "O171–Sn180 parted"}, {"state": "the path's end", "is": "a minimum", "energy_eV": 1.13, "lengths_Å": {"H179–Br183": 1.43, "Sn180–O170": 1.96, "O170–H179": 3.03, "Sn180–Br183": 4.19}, "stiff_vibrations_per_cm": [2543, 3701], "bonded_neighbours_Å": {"O170": "Sn180 1.96, Sn140 2.02", "H179": "Br183 1.43", "Sn180": "O173 1.95, O170 1.96, Br182 2.45, Br181 2.45", "Br183": "H179 1.43"}, "bader_charges_e": {"O170": -1.26, "H179": 0.17, "Sn180": 2.11, "Br183": -0.15}, "gap_eV": {"r²SCAN+rVV10": 2.14, "HSE06-D3(BJ)": 2.93}, "dipole_e_Å": -0.26, "other_bonds_since_the_reactants": "O171–Sn180 parted"}, {"state": "the surface after the step", "is": "a minimum", "lengths_Å": {"Sn180–O170": 1.96}, "stiff_vibrations_per_cm": [3698], "bonded_neighbours_Å": {"O170": "Sn180 1.96, Sn140 2.03", "Sn180": "O173 1.95, O170 1.96, Br182 2.44, Br181 2.46"}, "bader_charges_e": {"O170": -1.26, "Sn180": 2.11}, "gap_eV": {"r²SCAN+rVV10": 2.23, "HSE06-D3(BJ)": 3.12}, "band_edges_from_the_vacuum_eV": {"r²SCAN+rVV10": {"highest_filled": -7.74, "lowest_empty": -5.51}, "HSE06-D3(BJ)": {"highest_filled": -8.43, "lowest_empty": -5.31}}, "dipole_e_Å": -0.23, "other_bonds_since_the_reactants": "O171–Sn180 parted"}, {"state": "the leaving gas", "is": "a molecule of HBr", "lengths_Å": {"H179–Br183": 1.42}, "stiff_vibrations_per_cm": [2636], "bonded_neighbours_Å": {"H179": "Br183 1.42", "Br183": "H179 1.42"}, "bader_charges_e": {"H179": 0.13, "Br183": -0.13}, "homo_lumo_gap_eV": {"r²SCAN+rVV10": 6.8, "HSE06-D3(BJ)": 7.32}}]}, "structures": {"about": "Positions in Å of the reacting groups and the atoms that hold them, with the vacuum along +z. The slab is periodic in its plane, so two bonded atoms may be printed a cell apart. The minima and saddles are r²SCAN+rVV10's.", "the path's start": "Sn140 8.52 10.13 18.48; O170 8.10 10.43 20.49; O173 5.70 8.83 20.43; H179 8.92 10.61 20.98; Sn180 6.95 8.96 21.93; Br181 6.16 11.01 23.08; Br182 6.01 6.99 23.13; Br183 9.34 8.51 22.57", "the saddle": "Sn140 8.53 10.13 18.51; O170 8.33 10.40 20.51; O173 5.63 8.75 20.46; H179 10.37 9.48 21.47; Sn180 7.14 9.27 21.58; Br181 6.21 10.84 23.22; Br182 8.20 7.35 22.66; Br183 11.17 9.89 22.58", "the path's end": "Sn140 8.53 10.14 18.51; O170 8.27 10.47 20.49; O173 5.64 8.76 20.46; H179 10.65 8.94 21.58; Sn180 7.15 9.29 21.57; Br181 6.24 10.79 23.29; Br182 8.23 7.34 22.60; Br183 11.18 9.81 22.58"}, "run_times": ["search for the lowest product with the learned potential PET-MAD and D3(BJ), 2 runs (183 to 185 atoms): 610 to 617 s each on 16 vCPUs (AMD EPYC, Intel Xeon).", "first guesses at the step's saddles with the learned potential PET-MAD and D3(BJ), 2 runs (183 to 185 atoms): 760 to 772 s each on 16 vCPUs (AMD EPYC).", "relaxations with a learned potential, and not DFT, 2 runs (181 to 183 atoms): 22 to 50 s each on one shared H100.", "checks of the proposed structures with the learned potential PET-MAD and D3(BJ), 3 runs (183 to 185 atoms): 62 to 309 s each on 8 vCPUs (AMD EPYC).", "r²SCAN+rVV10 relaxation in our DFT code, with the learned potential PET-MAD choosing the steps, 11 runs (180 to 183 atoms): 50 to 276 s each on 16 vCPUs (AMD EPYC, Intel Xeon).", "r²SCAN+rVV10 single point in our DFT code, with a search for lower electronic states, 16 runs (180 to 183 atoms): 80 to 780 s each on 16 vCPUs (AMD EPYC, Intel Xeon).", "r²SCAN+rVV10 relaxation of a molecule in our DFT code, with the learned potential PET-MAD choosing the steps, 2 runs (2 to 5 atoms): 16 to 21 s each on 8 vCPUs (AMD EPYC).", "r²SCAN+rVV10 single point of a molecule in our DFT code, with a search for lower electronic states, 2 runs (2 to 5 atoms): 19 to 20 s each on 8 vCPUs (AMD EPYC, AMD EPYC 9755).", "search for the step's paths with the learned potential PET-MAD and D3(BJ) (183 atoms): 10,457 s on 16 vCPUs (AMD EPYC).", "searches for saddles and their ends with a learned potential, and not DFT, 3 runs (183 atoms): 31 to 464 s each on one shared H100.", "turning groups about their bonds, with no energies: 4 s on 4 vCPUs (AMD EPYC).", "r²SCAN+rVV10 search for saddles and their ends in our DFT code, with the learned potential PET-MAD choosing the steps (183 atoms): 4,542 s on 16 vCPUs (AMD EPYC).", "rev-vdW-DF2 single point of a molecule in our DFT code, with a search for lower electronic states (2 atoms): 20 s on 8 vCPUs (AMD EPYC).", "RPBE single point of a molecule in our DFT code, with a search for lower electronic states (2 atoms): 6 s on 8 vCPUs (AMD EPYC 9755).", "HSE06-D3(BJ) single point of a molecule in our DFT code, with a search for lower electronic states (2 atoms): 22 s on 8 vCPUs (AMD EPYC).", "ωB97M-V single point of a molecule in our DFT code, with a search for lower electronic states (2 atoms): 57 s on 8 vCPUs (AMD EPYC 9755).", "rev-vdW-DF2 single point in our DFT code, with a search for lower electronic states (183 atoms): 73 s on 16 vCPUs (AMD EPYC).", "RPBE single point in our DFT code, with a search for lower electronic states (183 atoms): 129 s on 16 vCPUs (Intel Xeon).", "HSE06-D3(BJ) single point in our DFT code, with a search for lower electronic states (183 atoms): 19 s on one H100.", "ωB97M-V single point in our DFT code, with a search for lower electronic states (183 atoms): 43 s on one H100.", "rev-vdW-DF2 single points on 3 structures in our DFT code, with a search for lower electronic states (183 atoms): 210 s on 16 vCPUs (AMD EPYC).", "RPBE single points on 3 structures in our DFT code, with a search for lower electronic states (183 atoms): 123 s on 16 vCPUs (AMD EPYC).", "HSE06-D3(BJ) single points on 3 structures in our DFT code, with a search for lower electronic states (183 atoms): 67 s on one H100.", "ωB97M-V single points on 3 structures in our DFT code, with a search for lower electronic states (183 atoms): 107 s on one H100.", "r²SCAN+rVV10 force constants by finite differences in our DFT code, 4 runs (181 to 183 atoms): 413 to 596 s each on 16 vCPUs (AMD EPYC).", "r²SCAN+rVV10 force constants by finite differences in our DFT code (2 atoms): 34 s on 8 vCPUs (AMD EPYC 9755)."]}